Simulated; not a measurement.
{"formula": "TaFeGe", "space_group": "Pnma", "property": "phonon spectrum", "method": {"name": "harmonic phonons by finite displacements in r²SCAN", "program": "The DFT code for the forces and phonopy 4.13 for the interpolation, with our own scripts for the force constants and sums", "known_error": "In our tests on crystals that r²SCAN makes magnetic metals, the highest optical frequency at Γ, without any longitudinal shift, was typically 4% from the measured one and at worst 19% (12 crystals), but it gave a stable ferromagnet (hcp Co) a large imaginary mode in two programs."}, "notes": ["The force constants are from frozen waves at 9 distinct wavevectors, on a superlattice that is at least 14 Å across.", "The electrons are smeared by 0.15 eV, which weakens any anomaly that comes from the Fermi surface.", "The sums over the modes are given whether or not the crystal survives to each temperature, and leave out anharmonicity, thermal expansion, the electrons' part and the spins' part.", "The k-points can move a metal's low modes far: in our tests a denser mesh raised one by half in one metal, and made a large imaginary one real in another.", "An instability that the Fermi surface causes between the calculated wavevectors could be missed, as could a weak one to a uniform strain.", "The Debye temperature is that of a Debye spectrum with the same mean frequency, and can lie far from the usual one, which rests on the sound waves.", "The dispersion's lines are in the reciprocal axes of the conventional cell, and run from Γ up to the wave that doubles the primitive cell. A point with * is interpolated, which is least sure for the lowest branches, and can make a real mode imaginary.", "Wavevectors q are in the reciprocal axes of the conventional cell.", "The values leave out spin–orbit coupling.", "The remaining notes are on the crystal's structure and ground state.", "r²SCAN can give a metal moments that are too large, or that the real one lacks, and can choose the wrong order."], "values": {"has_imaginary_modes": false, "highest_frequency_cm-1": 319, "optical_frequencies_at_gamma_cm-1": [72, 81, 90, 98, 119, 120, 123, 125, 135, 138, 142, 161, 163, 167, 171, 171, 185, 185, 212, 228, 234, 251, 254, 264, 266, 267, 268, 272, 280, 283, 286, 312, 319], "frequencies_at_zone_boundary_cm-1": {"q = (0, 0, 1/2)": [52, 52, 56, 56, 92, 92, 105, 105, 120, 120, 125, 125, 144, 144, 151, 151, 165, 165, 183, 183, 197, 197, 219, 219, 259, 259, 263, 263, 276, 276, 279, 279, 291, 291, 309, 309], "q = (1/2, 0, 0)": [56, 56, 86, 86, 87, 87, 93, 93, 113, 113, 129, 129, 149, 149, 152, 152, 170, 170, 173, 173, 202, 202, 238, 238, 250, 250, 265, 265, 268, 268, 276, 276, 281, 281, 315, 315], "q = (1/2, 0, 1/2)": [76, 76, 83, 83, 92, 92, 96, 96, 117, 117, 121, 121, 149, 149, 150, 150, 165, 165, 178, 178, 203, 203, 212, 212, 256, 256, 267, 267, 274, 274, 278, 278, 293, 293, 307, 307], "q = (1/2, 1/2, 1/2)": [80, 80, 80, 80, 108, 108, 108, 108, 118, 118, 118, 118, 139, 139, 139, 139, 185, 185, 185, 185, 203, 203, 203, 203, 256, 256, 256, 256, 279, 279, 279, 279, 310, 310, 310, 310], "q = (0, 1/2, 0)": [81, 81, 91, 91, 95, 95, 114, 114, 114, 114, 132, 132, 138, 138, 152, 152, 173, 173, 192, 192, 202, 202, 211, 211, 245, 245, 264, 264, 272, 272, 290, 290, 304, 304, 317, 317], "q = (0, 1/2, 1/2)": [83, 83, 95, 95, 102, 102, 105, 105, 120, 120, 129, 129, 141, 141, 152, 152, 179, 179, 186, 186, 199, 199, 204, 204, 246, 246, 264, 264, 271, 271, 292, 292, 307, 307, 314, 314], "q = (1/2, 1/2, 0)": [83, 83, 83, 83, 107, 107, 107, 107, 120, 120, 120, 120, 139, 139, 139, 139, 187, 187, 187, 187, 208, 208, 208, 208, 256, 256, 256, 256, 278, 278, 278, 278, 311, 311, 311, 311]}, "dispersion_cm-1": {"(ζ, 0, 0)": {"ζ = 0": [0, 0, 0, 72, 81, 90, 98, 119, 119, 123, 125, 135, 138, 142, 161, 163, 167, 171, 171, 185, 185, 212, 228, 234, 251, 254, 264, 266, 267, 267, 272, 280, 283, 286, 312, 319], "ζ = 1/4*": [30, 47, 63, 74, 78, 91, 92, 108, 117, 125, 125, 133, 140, 144, 157, 166, 167, 169, 172, 179, 191, 208, 233, 237, 250, 252, 264, 265, 267, 270, 274, 279, 281, 282, 313, 317], "ζ = 1/2": [56, 56, 86, 86, 87, 87, 93, 93, 113, 113, 129, 129, 149, 149, 152, 152, 170, 170, 173, 173, 202, 202, 238, 238, 250, 250, 265, 265, 268, 268, 276, 276, 281, 281, 315, 315]}, "(0, ζ, 0)": {"ζ = 0": [0, 0, 0, 72, 81, 90, 98, 119, 119, 123, 125, 135, 138, 142, 161, 163, 167, 171, 171, 185, 185, 212, 228, 234, 251, 254, 264, 266, 267, 267, 272, 280, 283, 286, 312, 319], "ζ = 1/4*": [64, 79, 83, 85, 92, 97, 100, 107, 114, 119, 126, 129, 135, 149, 151, 153, 163, 170, 185, 195, 197, 201, 222, 227, 243, 248, 255, 267, 271, 273, 285, 287, 291, 302, 310, 318], "ζ = 1/2": [81, 81, 91, 91, 95, 95, 114, 114, 114, 114, 132, 132, 138, 138, 152, 152, 173, 173, 192, 192, 202, 202, 211, 211, 245, 245, 264, 264, 272, 272, 290, 290, 304, 304, 317, 317]}, "(0, 0, ζ)": {"ζ = 0": [0, 0, 0, 72, 81, 90, 98, 119, 119, 123, 125, 135, 138, 142, 161, 163, 167, 171, 171, 185, 185, 212, 228, 234, 251, 254, 264, 266, 267, 267, 272, 280, 283, 286, 312, 319], "ζ = 1/4*": [28, 31, 51, 69, 73, 87, 111, 113, 122, 122, 125, 126, 140, 146, 152, 160, 162, 170, 177, 186, 191, 208, 213, 231, 255, 263, 263, 264, 269, 272, 276, 279, 282, 295, 306, 317], "ζ = 1/2": [52, 52, 56, 56, 92, 92, 105, 105, 120, 120, 125, 125, 144, 144, 151, 151, 165, 165, 183, 183, 197, 197, 219, 219, 259, 259, 263, 263, 276, 276, 279, 279, 291, 291, 309, 309]}}, "density_of_states": {"bin_width_cm-1": 20, "percent_of_modes": [0, 0, 1, 6, 9, 10, 8, 9, 7, 7, 7, 2, 7, 11, 7, 8]}, "mean_frequency_cm-1": 185, "mean_frequency_by_element_cm-1": {"Ta": 124, "Fe": 208, "Ge": 224}, "debye_temperature_of_the_mean_frequency_K": 356, "widest_gap_cm-1": 0, "zero_point_energy_meV_per_atom": 34.5, "vibrational_free_energy_meV_per_atom": {"50 K": 34, "100 K": 31, "200 K": 14, "298 K": -13, "600 K": -140, "1000 K": -367}, "vibrational_entropy_J_per_K_mol_atoms": {"50 K": 2.7, "100 K": 9.7, "200 K": 22.3, "298 K": 31.2, "600 K": 48.0, "1000 K": 60.5}, "isochoric_heat_capacity_J_per_K_mol_atoms": {"50 K": 6.1, "100 K": 14.5, "200 K": 21.2, "298 K": 23.1, "600 K": 24.5, "1000 K": 24.8}, "isochoric_specific_heat_at_298_K_J_per_g_K": 0.224, "mean_on_site_force_constant_N_per_m": {"Ta": 190, "Fe": 157, "Ge": 239}, "rms_displacement_along_one_axis_at_298_K_Å": {"Ta": 0.064, "Fe": 0.072, "Ge": 0.066}, "rms_displacement_along_one_axis_at_0_K_Å": {"Ta": 0.029, "Fe": 0.041, "Ge": 0.036}, "rms_displacement_by_axis_at_298_K_Å": {"Ta": {"a": 0.061, "b": 0.065, "c": 0.065}, "Fe": {"a": 0.07, "b": 0.081, "c": 0.065}, "Ge": {"a": 0.065, "b": 0.064, "c": 0.07}}}, "structure": {"cell": {"a": 6.413, "b": 3.565, "c": 7.626}, "sites": [["Ta", "4c", 0.0378, 0.25, 0.1627], ["Fe", "4c", 0.1351, 0.25, 0.5615], ["Ge", "4c", 0.2634, 0.25, 0.8643]], "relaxed_in": "r²SCAN", "starting_structure": "a calculated one from the Materials Project"}, "ground_state": {"method": "r²SCAN", "program": "dft", "energy_above_hull_meV_per_atom": 0, "magnetic_order": "antiferromagnetic"}, "notes_on_the_results": {"notes": ["The zone's boundary is listed only where a wave doubles the cell. The softest mode there has 61% of its kinetic energy on Ta, 23% on Ge and 15% on Fe, and moves the atoms mostly along a.", "The spectrum has no gap wider than 6 cm⁻¹.", "The forces are those of its calculated antiferromagnetic order at 0 K."]}, "run_times": {"this_property": ["r²SCAN single point, 69 runs (spin-polarised): from 31 s (12 atoms, 512 k-points) to 17 min (48 atoms, 128 k-points) on 16 vCPUs, summing to 4.6 h.", "phonopy, phonon spectrum and thermal properties from given force constants (12 atoms): 2 s on 4 vCPUs (AMD EPYC).", "phonopy, phonon density of states from given force constants (12 atoms): 2 s on 4 vCPUs (AMD EPYC).", "phonopy, phonon dispersion from given force constants (12 atoms): 2 s on 4 vCPUs (AMD EPYC).", "Together these used 74 vCPU-hours."]}}